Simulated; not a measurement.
{"formula": "Ca2MnPt2", "space_group": "Immm", "property": "Bader charges", "method": {"name": "r²SCAN, with Bader's analysis of the density", "program": "our DFT code", "known_error": "In our tests on over 100 crystals, our DFT code's and VASP's mean charges of an element differed by 0.01 e in the median, and by about 0.3 e at most, in perchlorates, where our DFT code's match a calculation with all the electrons."}, "notes": ["A Bader charge is not an oxidation state: in a salt it's usually smaller, and in an alloy it also counts how the atoms share the space.", "Our own script averages the atoms' charges, and gives any maximum of the density on a bond between two like atoms of a non-metal or metalloid to those atoms.", "Electrons between the atoms, as in an electride, count as an atom's unless the density has a maximum there.", "The values leave out spin–orbit coupling.", "The remaining notes are on the crystal's structure and ground state.", "r²SCAN can give a metal moments that are too large, or that the real one lacks, and can choose the wrong order."], "caution": "The crystal's structure or ground state is in some doubt; see the notes after the results.", "values": {"mean_charges_e": {"Ca": 1.37, "Mn": 0.45, "Pt": -1.59}, "mean_basin_volumes_Å3": {"Ca": 14.0, "Mn": 18.5, "Pt": 30.5}}, "structure": {"cell": {"a": 4.281, "b": 5.681, "c": 8.827}, "sites": [["Ca", "4i", 0, 0, 0.2997], ["Mn", "2b", 0, 0.5, 0.5], ["Pt", "4g", 0, 0.2622, 0]], "relaxed_in": "r²SCAN", "starting_structure": "a calculated one, made by putting other elements into a structure from the Materials Project or the Crystallography Open Database and relaxing it with the learned potential PET-OMat"}, "ground_state": {"method": "r²SCAN", "program": "our DFT code", "energy_above_hull_meV_per_atom": 0, "magnetic_order": "antiferromagnetic"}, "notes_on_the_results": {"notes": ["The remaining notes are on the crystal's structure and ground state.", "In its magnetic order, a distortion shifts atoms by up to 0.01 Å, which is averaged out in the structure that is given."]}, "run_times": {"this_property": ["Our DFT code, r²SCAN single point with Bader charges (20 atoms, 256 k-points, spin-polarised): 4.0 min on 16 vCPUs (AMD EPYC)."]}}